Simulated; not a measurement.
{"formula": "Na2LiTlCl6", "space_group": "R3", "property": "electric field gradients and quadrupole couplings", "method": {"name": "r²SCAN+rVV10", "program": "dft", "known_error": "In our tests on 74 crystals, 83 quadrupole couplings of various elements lay typically 10% from the measured ones, and within 25% four times in five, though small ones can be far off."}, "notes": ["The gradients are for atoms at rest. Vzz is the tensor's principal value of largest size. A coupling is the size of eQVzz/h, for the isotope's tabulated quadrupole moment Q (Stone, IAEA, INDC(NDS)-0833, 2021). A site's number counts its element's sites in the structure's order.", "Spin–orbit coupling is left out, which can move the gradients at and beside Tl. In our tests it moved some heavy elements' by next to nothing, and Bi's in Bi₂Se₃ by over half.", "We haven't compared a gradient at Tl with measurement, so the known error doesn't cover it.", "The remaining notes are on the crystal's structure and ground state.", "The gap of a halide in r²SCAN+rVV10 is typically 25 to 35% too narrow, by our tests."], "values": {"sites": {"Na1": {"Vzz_1e21_V_per_m2": 0.087, "asymmetry": 0.0, "isotope": "23Na", "quadrupole_coupling_size_MHz": 0.219, "highest_NQR_line_MHz": 0.109}, "Na2": {"Vzz_1e21_V_per_m2": -0.14, "asymmetry": 0.0, "isotope": "23Na", "quadrupole_coupling_size_MHz": 0.352, "highest_NQR_line_MHz": 0.176}, "Li": {"Vzz_1e21_V_per_m2": 0.021, "asymmetry": 0.0, "isotope": "7Li", "quadrupole_coupling_size_MHz": 0.02, "highest_NQR_line_MHz": 0.01}, "Tl": {"Vzz_1e21_V_per_m2": 2.36, "asymmetry": 0.0}, "Cl1": {"Vzz_1e21_V_per_m2": 10.4, "asymmetry": 0.24, "Vzz_axis": "towards a neighbouring Tl", "isotope": "35Cl", "quadrupole_coupling_size_MHz": 20.5, "highest_NQR_line_MHz": 10.3}, "Cl2": {"Vzz_1e21_V_per_m2": 13.5, "asymmetry": 0.07, "Vzz_axis": "towards a neighbouring Tl", "isotope": "35Cl", "quadrupole_coupling_size_MHz": 26.6, "highest_NQR_line_MHz": 13.3}}}, "structure": {"cell": {"a": 6.607, "c": 19.623}, "sites": [["Na", "3a", 0, 0, 0], ["Na", "3a", 0, 0, 0.4966], ["Li", "3a", 0, 0, 0.6737], ["Tl", "3a", 0, 0, 0.319], ["Cl", "9b", 0.0081, 0.6455, 0.069], ["Cl", "9b", 0.0115, 0.341, 0.2522]], "relaxed_in": "r²SCAN+rVV10", "starting_structure": "a calculated one from the Alexandria database"}, "ground_state": {"method": "r²SCAN+rVV10", "program": "dft", "energy_above_hull_meV_per_atom": 9, "magnetic_order": "none"}, "notes_on_the_results": {"notes": ["By Löwdin's projections, Cl1's p orbital along the axis of Vzz holds 1.71 electrons, and the two across it 1.93 each on average; Cl2's p orbital along the axis of Vzz holds 1.68 electrons, and the two across it 1.93 each on average. These counts move charge from anions to cations, so they compare only between sites with like neighbours, and to about 0.03 electron. In our tests such counts followed large changes of a gradient, but not always those of about 10%."]}, "run_times": {"this_property": ["r²SCAN+rVV10 single point with electric field gradients (10 atoms, 196 k-points): 52 s on 4 vCPUs (Intel Xeon).", "r²SCAN+rVV10 single point (10 atoms, 196 k-points): 58 s on 4 vCPUs (Intel Xeon).", "Together these used 7.3 vCPU-minutes."]}}